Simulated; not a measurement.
{"formula": "GaS", "space_group": "R3m", "property": "band gap", "method": {"name": "HSE06, without phonons or spin–orbit coupling, but for the values that name the coupling", "program": "dft", "known_error": "In our tests on 150 semiconductors to which it gave 1 to 4 eV, HSE06 missed the measured gap by 0.3 eV on average, and was up to about 1 eV too narrow in ionic ones."}, "notes": ["Coordinates of k are in the reciprocal axes of the conventional cell."], "structure": {"cell": {"a": 3.58, "c": 23.282}, "sites": [["Ga", "3a", 0, 0, 0], ["Ga", "3a", 0, 0, 0.1047], ["S", "3a", 0, 0, 0.2874], ["S", "3a", 0, 0, 0.484]], "relaxed_in": "r²SCAN+rVV10", "starting_structure": "a calculated one from the Alexandria database"}, "values": {"band_gap_eV": 2.34, "gap_type": "indirect", "valence_top_at": "zone-boundary point k = (0, 0, 1.5)", "conduction_bottom_at": "zone-boundary point k = (0.5, 0, 0.5)", "least_direct_gap_eV": 2.73, "least_direct_gap_at": "zone-boundary point k = (0, 0, 1.5)", "band_gap_with_spin_orbit_eV": 2.33}, "measured": ["Measured on GaS (3-layer polytype, R3m): band gap 2.53 eV (nanostructure, optical).", "Measured on GaS (P63/mmc): smallest direct gap 2.83 eV (single crystal, 298 K, E0 reflection peak at zone centre, possibly excitonic, same for both polarizations).", "Measured on GaS (P63/mmc): smallest direct gap 2.92 eV (modulated reflectance at room temperature)."], "ground_state": {"method": "r²SCAN+rVV10", "program": "dft", "energy_above_hull_meV_per_atom": 0, "band_gap_eV": 1.86, "magnetic_order": "none"}, "notes_on_the_results": {"notes": ["The gap with spin–orbit coupling is HSE06's, less the 0.01 eV that the coupling takes from the gap in r²SCAN on this structure."]}, "run_times": {"this_property": ["HSE06 single point with band energies (4 atoms, 100 k-points, bands at 2 k-points): 11 s on 16 vCPUs (AMD EPYC).", "r²SCAN single point, 2 runs (4 atoms): 5 s (100 k-points) and 6 s (512 k-points) on 4 vCPUs (AMD EPYC).", "r²SCAN single point with band energies, 2 runs (4 atoms, 100 k-points): 5 s (bands at 25 k-points) and 9 s (bands at 94 k-points) on 4 vCPUs (AMD EPYC).", "r²SCAN+SOC single point with band energies (4 atoms, 100 k-points, with a search for the band edges over many further k-points): 20 s on 4 vCPUs (AMD EPYC).", "Together these used 5.9 vCPU-minutes.", "Of these, the runs added for a study of the band edges with spin–orbit coupling (methods run: r²SCAN, r²SCAN+SOC) used 3.0 vCPU-minutes.", "A calculation may also rest on runs that weren't added for it."]}}